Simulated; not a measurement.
{"formula": "Rb2ZnPH", "space_group": "P2_1/m", "property": "spin–orbit splittings at the band edges", "method": {"name": "r²SCAN with spin–orbit coupling", "program": "dft", "known_error": "In our tests on 11 semiconductors with no atom heavier than tellurium, r²SCAN's split-off energies were typically 5% under the measured ones (in Carrier and Wei, arXiv:cond-mat/0403409), while its gaps are usually too narrow, and its spin splittings have had only one test against measurement (Sakano et al., arXiv:1205.3005)."}, "notes": ["The bands, and so the gap, were made self-consistent with spin–orbit coupling, with no atom moved.", "The crystal has an inversion, which with time reversal keeps every level twofold, so no band's spins are split.", "Coordinates of k are in the reciprocal axes of the conventional cell.", "The remaining notes are on the crystal's structure and ground state.", "The gap in r²SCAN+rVV10 is typically 20 to 30% too narrow, by our tests."], "structure": {"cell": {"a": 7.071, "b": 4.059, "c": 9.776, "beta": 109.84}, "sites": [["Rb", "2e", 0.1852, 0.25, 0.4056], ["Rb", "2e", 0.2202, 0.25, 0.9509], ["Zn", "2e", 0.5332, 0.25, 0.7524], ["P", "2e", 0.6345, 0.25, 0.2851], ["H", "2e", 0.789, 0.25, 0.8216]], "relaxed_in": "r²SCAN+rVV10", "starting_structure": "a calculated one from the Alexandria database"}, "values": {"r²SCAN_gap_without_the_coupling_eV": 2.15, "r²SCAN_gap_with_the_coupling_eV": 2.15, "valence_top_at": "near k = (0.5, 0.44, 0)", "conduction_bottom_at": "near k = (0.31, 0, −0.25)", "valence_spin_splitting_meV": 0, "valence_spin_splitting_coefficient_α_eV_Å": 0, "conduction_spin_splitting_meV": 0, "conduction_spin_splitting_coefficient_α_eV_Å": 0}, "ground_state": {"method": "r²SCAN+rVV10", "program": "dft", "energy_above_hull_meV_per_atom": 30, "magnetic_order": "none"}, "notes_on_the_results": {"notes": ["Without the coupling, neither edge is a threefold level that lies clear of the other bands, so no split-off energy is given."]}, "run_times": {"this_property": ["r²SCAN single point, 2 runs (10 atoms): 6 s (36 k-points) and 13 s (144 k-points) on 4 vCPUs (Intel Xeon).", "r²SCAN single point with band energies (10 atoms, 36 k-points, bands at 98 k-points): 10 s on 16 vCPUs (Intel Xeon).", "r²SCAN single point with band energies, 2 runs (10 atoms, 36 k-points): 11 s (bands at 26 k-points) and 12 s (bands at 61 k-points) on 4 vCPUs (Intel Xeon).", "r²SCAN+SOC single point with band energies (10 atoms, 36 k-points, with a search for the band edges over many further k-points): 12 s on 16 vCPUs (Intel Xeon).", "Together these used 8.7 vCPU-minutes."]}}